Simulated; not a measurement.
{"formula": "SrS3", "space_group": "Aea2", "property": "point defect", "of": {"defect": "Br on S's site", "site": ["S", "8b", 0.1394, 0.1673, 0.6405]}, "method": {"name": "r²SCAN+rVV10 supercell at one k-point, searched from several starting structures in PBEsol, corrected for its size, and set against HSE06's band edges", "program": "VASP 6.6.1, with our DFT code for the band edges and the permittivity, and pydefect 0.10.1 for the correction", "known_error": "Twenty donors' levels were 0.15 eV from measured ones on average, but the seven deeper than 0.1 eV were 0.4 off and the worst 1.4, and localised holes were up to 0.8 eV too deep; formation energies were 0.5 eV off for Schottky and Frenkel pairs, nearly all in halides, and a like calculation of neutral oxygen vacancies was 0.8 eV off."}, "notes": ["Only the nearest neighbours are listed, so longer bonds may be left out.", "The remaining notes are on the crystal's structure and ground state.", "A real form can lie above another if it is made at high pressure or temperature. DFT can also misrank two forms, as r²SCAN puts rutile above anatase, and hcp Co above bcc.", "The gap in r²SCAN+rVV10 is typically 20 to 30% too narrow, by our tests."], "caution": "Some of these results are doubtful; see the notes after them.", "structure": {"cell": {"a": 6.825, "b": 8.121, "c": 7.088}, "sites": [["Sr", "4a", 0, 0, 0], ["S", "4a", 0, 0, 0.4635], ["S", "8b", 0.1394, 0.1673, 0.6405]], "relaxed_in": "r²SCAN+rVV10", "starting_structure": "a calculated one from the Materials Project"}, "values": {"host_band_gap_eV": 2.02, "stable_charges": [0, -1], "further_charges_may_be_stable": true, "transition_levels": [{"charges": "0/-1", "above_valence_band_eV": 0.32, "below_conduction_band_eV": 1.7, "kind": "hole localised at the defect"}], "formation_energy_with_fermi_level_at_valence_band_top_eV": {"0": 0.77, "-1": 1.09}, "formation_energy_with_fermi_level_in_mid_gap_eV": 0.08, "growth_for_these_energies": {"favours_the_defect": "most", "chemical_potentials_from_elements_at_0_K_eV": {"Br": -1.15, "S": 0.0}, "in_equilibrium_with": ["the phases into which the crystal would decompose, in its place", "elemental S", "solid SrS from the Materials Project", "solid SrBr₂ from the Materials Project"]}, "unpaired_electrons": {"0": 1, "-1": 0}, "capture_of_a_carrier": {"charge_before": 0, "captures": "electron", "zero_phonon_line_eV": 1.7, "relaxation_energy_eV": 0.52, "mean_phonon_energy_meV": 27, "huang_rhys_factor": 19.2, "classical_barrier_to_nonradiative_capture_eV": 0.68, "emission_peak_if_radiative_eV": 1.19, "emission_width_at_300_K_eV": 0.4}}, "ground_state": {"method": "r²SCAN+rVV10", "program": "our DFT code", "energy_above_hull_meV_per_atom": 22, "magnetic_order": "none"}, "notes_on_the_results": {"notes": ["Charges from +1 to −1 were calculated, in a supercell of 48 atoms whose images lie 10.6 Å apart. There, at one mean-value k-point, away from Γ, VASP relaxed ten defect structures with PBEsol, and then, with r²SCAN+rVV10, the best at each charge that the defect held. A relaxation stops, often at its first step in the second functional, once it is predicted to gain under 4 meV more in the first or 8 meV in the second, and that gain is counted. One that runs out of steps may have up to 50 meV left. The size correction (after Kumagai and Oba) uses a static permittivity of 8.0 to 15.8 by axis. Of two sites it is on the one that is lowest at a charge of +1, by 1.12 eV in PBEsol. Its other charges were started only there, and on another site its levels may differ.", "Aligned by the mean electrostatic potential, HSE06's valence-band top lies 0.41 eV below r²SCAN+rVV10's, and its conduction-band bottom 0.34 eV above r²SCAN+rVV10's, whose gap is 1.27 eV with the supercell's settings. Unless it is said below, a deep level stays put while those edges move, so its depth changes by that edge's shift.", "At the level (0/−1) the hole is localised on a single S (one with 1 S and 3 Sr neighbours). Its energy is taken from the orbital that it empties, in the distorted cell with that orbital filled, since r²SCAN would spread it out, and moves with the valence-band top from r²SCAN to HSE06. It isn't known whether the defect can turn positive, since no starting structure put a second hole into the first one's distortion.", "At a charge of −1, it has 4 Sr at 3.02 to 3.23 Å and 5 S at 3.28 to 3.50 Å, where S had 2 S at 2.08 to 3.67 Å and 3 Sr at 2.98 to 3.04 Å, and lies 0.9 Å off the site. At a charge of 0 the defect has the localised hole. 48% of its orbital is on one S, with 26% in all on two more S nearby. The first S's bond to S, of 2.09 Å, shortens by 0.07 Å, and its 3 bonds to Sr, of 3.00 to 3.26 Å, lengthen by between 0.09 and 0.26 Å.", "These energies put the crystal 22 meV per atom above its competing phases of other formulas, which is within the functional's error, so it is taken as level with them, which narrows the chemical potentials' range or fixes them.", "At a charge of 0 the defect can capture an electron from the conduction-band bottom, which frees 1.70 eV. The atoms then move, by 4.7 amu^½ Å in mass-weighted distance, and give 0.52 eV to phonons, so the emission peaks at 1.19 eV. Of that relaxation, 0.19 eV is the correction for the cell's size, mostly for the ions' polarisation beyond it. The motion and its forces are only those within the cell. By the forces that set off that motion, the phonons' mean energy is 27 meV, and so the Huang–Rhys factor is 19. That makes the band 0.28 eV wide at half its height in the cold, and 0.40 eV at 300 K. The two states' parabolas cross 0.68 eV up, which is the classical barrier to capture without light. Any error in HSE06's gap passes into these energies. Stiff modes rule the phonons' mean energy, so the Huang–Rhys factor is a lower bound. The electron is taken from its band's edge, though by this method it first traps itself in this crystal, by at least 0.64 eV, which would lower the zero-phonon line by as much. In our tests in GaN, this method's emission peaks were 0.15 to 0.9 eV too low.", "Br₂ is taken as no richer than at 1000 K and 1 bar, and all else is at 0 K. With the Fermi level less than 0.93 eV below the conduction-band bottom its energy is below zero, so it would form until it had pushed the Fermi level back.", "The remaining notes are on the crystal's structure and ground state.", "Another structure of this formula, one built by analogy with a form of BaS₃, in space group P-42_1m, lies 10 meV per atom below the crystal."]}, "run_times": {"this_property": ["Our DFT code, r²SCAN single point, 2 runs (8 atoms): 5 s (60 k-points) and 8 s (192 k-points) on 4 vCPUs.", "Our DFT code, r²SCAN single point with band energies (8 atoms, 60 k-points, bands at 79 k-points): 7 s on 16 vCPUs (Intel Xeon).", "Our DFT code, r²SCAN single point with band energies (8 atoms, 60 k-points, bands at 15 k-points): 7 s on 4 vCPUs (AMD EPYC 9R45).", "Our DFT code, HSE06 single point with band energies (8 atoms, 108 k-points, bands at 2 k-points): 58 s on 16 vCPUs (AMD EPYC).", "Our DFT code, r²SCAN single point with band energies (8 atoms, 108 k-points, bands at 4 k-points): 9 s on 4 vCPUs (AMD EPYC).", "Our DFT code, r²SCAN DFPT Γ-point phonons, permittivity and Born charges with their ground state (8 atoms, 128 k-points, further k-points of its own for the field's response): 31 s on 16 vCPUs (AMD EPYC).", "Our DFT code, r²SCAN DFPT Γ-point phonons with their ground state (8 atoms, 500 k-points): 40 s on 16 vCPUs (AMD EPYC).", "pydefect, finite-size charge corrections, 16 runs: 2 to 4 s each on 4 vCPUs, summing to 38 s.", "Its runs, timed or not, include those on the perfect crystal, and any on an element, but not those behind its hull of competing phases."]}}